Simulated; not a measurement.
{"formula": "Ca3Co2O6", "space_group": "C2/c", "property": "refractive index and optical absorption", "method": {"name": "r²SCAN+U by independent particles, moved to HSE06's gap, without excitons, local fields, phonons or spin–orbit coupling", "program": "dft", "known_error": "We have no test on magnets, and in our tests on 54 other crystals with direct gaps over 1.2 eV, it missed the refractive index measured below the gap by 3% on average."}, "notes": ["In a magnet one shift for all transitions is crude, and those within an ion's own shell, which colour many such crystals, are missing.", "The onsets share the error of HSE06's gap. In our tests on 44 magnetic insulators of 3d metals, HSE06 missed the measured gap, mostly an edge of absorption, by 0.7 eV on average, and was usually too wide.", "The remaining notes are on the crystal's structure and ground state.", "In our tests on oxides, the gap in r²SCAN with a U missed measured ones by 0.5 eV on average, and was about as often too wide as too narrow.", "r²SCAN+U can choose the wrong magnetic order, or give one to a crystal that really has none.", "With a U, an order of the d orbitals can distort a crystal far more than it really does."], "values": {"refractive_index_at_long_wavelengths": 2.14, "electronic_permittivity": 4.58, "refractive_index_at_589_nm": 2.25, "refractive_index_at_589_nm_by_polarisation": {"along b": 2.14, "at 34° from c": 2.15, "at 38° from a": 2.46}, "birefringence_at_long_wavelengths": 0.232, "birefringence_at_589_nm": 0.324, "abbe_number": null, "onset_of_direct_absorption_at_1_per_μm_eV": 2.78, "onset_above_band_gap_eV": 0.11, "onset_of_direct_absorption_at_10_per_μm_eV": 3.39, "direct_absorption_at_589_nm_per_μm": 0, "efficiency_of_an_ideal_solar_cell_0.5_μm_thick_by_direct_absorption_percent": 7.5}, "structure": {"cell": {"a": 8.659, "b": 9.025, "c": 6.297, "beta": 93.5}, "sites": [["Ca", "4e", 0, 0.1214, 0.25], ["Ca", "8f", 0.1809, 0.4363, 0.3822], ["Co", "4c", 0.25, 0.25, 0], ["Co", "4e", 0, 0.7567, 0.25], ["O", "8f", 0.0617, 0.3507, 0.0436], ["O", "8f", 0.1235, 0.085, 0.9117], ["O", "8f", 0.219, 0.3132, 0.7107]], "relaxed_in": "r²SCAN+U (U = 2.3 eV on Co)", "starting_structure": "a calculated one from the Materials Project"}, "ground_state": {"method": "r²SCAN+U", "program": "dft", "energy_above_hull_meV_per_atom": 30, "magnetic_order": "antiferromagnetic", "kind_of_order_is_decided_in_this_method": false}, "notes_on_the_results": {"notes": ["Every transition is moved up by 1.17 eV, which makes the least direct gap 2.68 eV, as in HSE06. That is also its band gap.", "The transition across r²SCAN+U's least direct gap is forbidden or nearly so: its Kane energy 2|p|²/m is under 0.01 eV. The first transition at that point whose mean Kane energy is 1 eV or more lies 2.93 eV higher.", "Some polarisation reaches 1 per μm at 2.76 eV, and at 3.10 eV all of them do, a spread of 0.34 eV. The first polarisation lies nearly perpendicular to the ab plane and the last along b, 90° apart.", "Up to 10 eV, the mean ε₂, smoothed, has peaks of 2.4 at 3.8 eV, 4.5 at 6.0 eV and 4.1 at 7.5 eV.", "The mean index rises by 0.1257 from 656 to 486 nm, for an Abbe number of 10.0, which doesn't count, since the crystal absorbs at or near those wavelengths.", "Sunlight (AM1.5G) offers 4.3 mA/cm² above the band gap of 2.67 eV, of which a film 500 nm thick on a mirror, with no reflection at its front, absorbs 3.4. With only the radiative loss of a perfect absorber with that gap, a film's efficiency would be 7.5%.", "The remaining notes are on the crystal's structure and ground state.", "The crystal's relaxation began in space group R-3c with 22 atoms in the primitive cell, and didn't keep that symmetry."]}, "run_times": {"this_property": ["HSE06 single point with band energies (44 atoms, 16 k-points, bands at 1 k-point, spin-polarised): 1.9 min on 32 vCPUs (AMD EPYC).", "r²SCAN+U single point with independent-particle optics, 2 runs (44 atoms, 72 k-points, spin-polarised): 4.5 min (1 k-point for the optics, 159 empty bands) and 1.7 h (214 empty bands) on 16 vCPUs (AMD EPYC).", "Together these used 30 vCPU-hours."]}}